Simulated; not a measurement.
{"formula": "Cs2Tl3Cl5", "space_group": "C2/m", "property": "band gap", "method": {"name": "HSE06, without phonons or spin–orbit coupling, but for the values that name the coupling", "program": "dft", "known_error": "In our tests on ten halides of Tl or Pb, HSE06 without spin–orbit coupling missed the measured gap by 0.3 eV on average, either way."}, "notes": ["The change that spin–orbit coupling makes to the gap is from HSE06 made self-consistent with it.", "In our tests on five halides of Tl or Pb, HSE06's gap with the coupling was 0.4 to 1.0 eV narrower than the measured one.", "Coordinates of k are in the reciprocal axes of the conventional cell."], "values": {"band_gap_eV": 3.73, "gap_type": "direct", "valence_top_at": "zone-boundary point k = (0.5, 0.5, 0)", "conduction_bottom_at": "zone-boundary point k = (0.5, 0.5, 0)", "least_direct_gap_eV": 3.73, "band_gap_with_spin_orbit_eV": 3.57, "least_direct_gap_with_spin_orbit_eV": 3.57}, "structure": {"cell": {"a": 16.777, "b": 4.461, "c": 11.857, "beta": 126.5}, "sites": [["Cs", "4i", 0.1674, 0, 0.7657], ["Tl", "2a", 0, 0, 0], ["Tl", "4i", 0.3875, 0, 0.6307], ["Cl", "2d", 0, 0.5, 0.5], ["Cl", "4i", 0.2067, 0, 0.3051], ["Cl", "4i", 0.4036, 0, 0.0802]], "relaxed_in": "r²SCAN+rVV10", "starting_structure": "a calculated one from the Alexandria database"}, "ground_state": {"method": "r²SCAN+rVV10", "program": "dft", "energy_above_hull_meV_per_atom": 52, "band_gap_eV": 3.11, "band_gap_with_spin_orbit_eV": 2.95, "magnetic_order": "none"}, "run_times": {"this_property": ["HSE06 single point with band energies, 2 runs (10 atoms): 9 s (16 k-points, bands at 1 k-point) and 20 s (24 k-points, bands at 4 k-points) on 16 vCPUs (Intel Xeon).", "HSE06+SOC single point with band energies (10 atoms, 16 k-points, bands at 1 k-point): 85 s on 16 vCPUs (Intel Xeon).", "Together these used 30 vCPU-minutes."]}}